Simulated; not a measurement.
{"formula": "Sr2MgAu4Zn3", "space_group": "P-4m2", "property": "orbital make-up of the electronic states", "method": {"name": "r²SCAN, with Löwdin's projections of the states", "program": "our DFT code", "known_error": "In our tests on 61 crystals, our DFT code and VASP agreed within 0.05 eV on a centre and 1 point on a share nine times in ten, but another choice of orbitals often changes a share by 10 to 60% of itself, and typically moves a centre by 0.1 eV, or by 0.3 for an early metal's d and 0.7 for a metal's p."}, "notes": ["Our DFT code projects the states on free atoms' orbitals, made orthogonal by Löwdin's method, and our own script averages over energy, so counts and shares are approximate.", "A shell's centre is the mean energy of the middle 80% of its filled states, over all its element's atoms, and its marks are the means around their 10% and 90% points. Its count includes its share of the bonds, so a formally empty shell has one too.", "In our tests against measurement (in arXiv:1505.05245 and arXiv:2007.11150), r²SCAN put the d states of Zn and Cd 1.6 to 3.2 eV too high.", "Energies are from the Fermi level, and states are counted down to −12 eV, or −17 for Zn 3d. A shell may have gaps between its marks, so its centre is a mean and needn't be a level. Weight in a distant band can pull a mark far out, and the centre too.", "Densities of states are of both spins, and are converged to about 5%, except beside narrow peaks and in dips. Those at the Fermi level are averaged over about 0.1 eV, so beside a steep edge they take in its tail.", "The empty d shell of Sr is projected on for the shares, and not for the counts.", "The d shell of Sr is wide enough to take in part of the neighbours' states, so its weight at the Fermi level can be too high.", "These states are calculated without spin–orbit coupling, which would split Au 5d."], "caution": "Some of these results are doubtful; see the notes after them.", "values": {"filled_shells": {"Au 5d": {"electrons_per_atom": 9.8, "centre_eV": -4.85, "lower_mark_eV": -6.1, "upper_mark_eV": -4.0}, "Zn 3d": {"electrons_per_atom": 10.0, "centre_eV": -7.5, "lower_mark_eV": -7.7, "upper_mark_eV": -6.7}}, "states_at_the_fermi_level_per_eV_per_atom": 0.4, "mean_states_per_eV_per_atom_in_ranges_from_the_fermi_level": {"−1.5 to 0 eV": 0.31, "−0.3 to 0 eV": 0.39, "0 to 0.3 eV": 0.43, "0 to 1.5 eV": 0.46}, "shares_at_the_fermi_level_percent": {"Sr 4d": 27, "Au 5d": 5, "the rest": 67}, "states_at_the_fermi_level_per_eV_per_atom_of_its_element": {"Sr 4d": 0.55, "Au 5d": 0.051, "Zn 3d": 0.005}}, "structure": {"cell": {"a": 4.517, "c": 10.703}, "sites": [["Sr", "2g", 0, 0.5, 0.2641], ["Mg", "1a", 0, 0, 0], ["Au", "1c", 0.5, 0.5, 0.5], ["Au", "1d", 0, 0, 0.5], ["Au", "2g", 0, 0.5, 0.8619], ["Zn", "1b", 0.5, 0.5, 0], ["Zn", "2g", 0, 0.5, 0.622]], "relaxed_in": "r²SCAN", "starting_structure": "a calculated one from the Alexandria database"}, "ground_state": {"method": "r²SCAN", "program": "our DFT code", "energy_above_hull_meV_per_atom": 21, "magnetic_order": "none"}, "notes_on_the_results": {"notes": ["Within 1.5 eV of the Fermi level the density of states, per eV and atom and averaged over about 0.1 eV, is highest (0.54) at +0.60 eV. Within 1.5 eV of the Fermi level it is lowest (0.20) at −1.30 eV.", "The rest of the states lies in shells that aren't named, such as most elements' outer s, or in no orbital, as between the atoms. At the Fermi level it is so large that the named shells are a poor description. Most metals' empty p shells aren't projected on, so their neighbours' counts and shares take in part of that weight."]}, "run_times": {"this_property": ["Our DFT code, r²SCAN single point with density of states, 2 runs (10 atoms, 256 k-points, 1,350-point k-mesh for the density of states): 35 to 39 s each on 16 vCPUs (AMD EPYC).", "Of these, the runs added for the analysis of the shells (methods run: r²SCAN) used 10 vCPU-minutes.", "Of these, the runs added for the analysis of the Fermi level (methods run: r²SCAN) used 9.3 vCPU-minutes.", "A calculation may also rest on runs that weren't added for it."]}}